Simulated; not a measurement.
{"formula": "C18H14N8", "space_group": "P-1", "property": "band gap", "method": {"name": "HSE06, without phonons or spin–orbit coupling, but for the values that name the coupling", "program": "dft", "known_error": "In our tests on crystals of molecules or rare-gas atoms, HSE06's gap was 2 to 4.6 eV narrower than our G₀W₀'s and 3.8 narrower than one measured band gap, though 0.3 above one edge of absorption."}, "notes": ["Coordinates of k are in the reciprocal axes of the conventional cell."], "structure": {"cell": {"a": 6.291, "b": 6.72, "c": 9.668, "alpha": 78.58, "beta": 76.79, "gamma": 80.24}, "sites": [["C", "2i", 0.0088, 0.0233, 0.1939], ["C", "2i", 0.1557, 0.433, 0.832], ["C", "2i", 0.1902, 0.5654, 0.7031], ["C", "2i", 0.2221, 0.932, 0.1592], ["C", "2i", 0.257, 0.7933, 0.2841], ["C", "2i", 0.286, 0.0272, 0.5839], ["C", "2i", 0.301, 0.4752, 0.9102], ["C", "2i", 0.3639, 0.1828, 0.4757], ["C", "2i", 0.4251, 0.8428, 0.6062], ["H", "2i", 0.0909, 0.866, 0.8697], ["H", "2i", 0.0389, 0.3241, 0.865], ["H", "2i", 0.1148, 0.5965, 0.6099], ["H", "2i", 0.261, 0.3275, 0.457], ["H", "2i", 0.3343, 0.9589, 0.057], ["H", "2i", 0.327, 0.4055, 1.0169], ["H", "2i", 0.4047, 0.6932, 0.3027], ["N", "2i", 0.0789, 0.7963, 0.3885], ["N", "2i", 0.0728, 0.0607, 0.6674], ["N", "2i", 0.3499, 0.6749, 0.7089], ["N", "2i", 0.4192, 0.6229, 0.8358]], "relaxed_in": "r²SCAN+rVV10", "starting_structure": "a measured one from the Crystallography Open Database"}, "values": {"band_gap_eV": 4.11, "gap_type": "direct", "valence_top_at": "zone-boundary point k = (0, 0.5, 0)", "conduction_bottom_at": "zone-boundary point k = (0, 0.5, 0)", "least_direct_gap_eV": 4.11, "band_gap_with_spin_orbit_eV": 4.11}, "ground_state": {"method": "r²SCAN+rVV10", "program": "dft", "energy_above_hull_meV_per_atom": 291, "band_gap_eV": 3.39, "magnetic_order": "none"}, "notes_on_the_results": {"notes": ["Spin–orbit coupling doesn't change the gap in r²SCAN on this structure, and so is taken not to change HSE06's.", "The remaining notes are on the crystal's structure and ground state.", "Its volume ends 7% smaller than in the measured structure from which it began. The calculation leaves out thermal and zero-point expansion."]}, "run_times": {"this_property": ["HSE06 single point with band energies (40 atoms, 18 k-points, bands at 7 k-points): 26 s on 16 vCPUs (AMD EPYC).", "r²SCAN single point, 2 runs (40 atoms): 4 s (32 k-points) and 9 s (120 k-points) on 16 vCPUs (AMD EPYC).", "r²SCAN single point with band energies, 2 runs (40 atoms, 32 k-points): 10 s (bands at 30 k-points) and 17 s (bands at 77 k-points) on 16 vCPUs (AMD EPYC).", "r²SCAN+SOC single point with band energies (40 atoms, 32 k-points, with a search for the band edges over many further k-points): 20 s on 16 vCPUs (AMD EPYC).", "Together these used 23 vCPU-minutes.", "Of these, the runs added for a study of the band edges with spin–orbit coupling (methods run: r²SCAN, r²SCAN+SOC) used 16 vCPU-minutes.", "A calculation may also rest on runs that weren't added for it."]}}